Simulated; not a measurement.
{"formula": "VFe2Zn", "space_group": "Fm-3m", "property": "relaxed structure and formation energy", "method": {"name": "r²SCAN", "program": "dft", "known_error": "On magnetic metals in our tests, it missed measured formation enthalpies by 0.08 eV per atom and volumes by 2% on average. Its competing phases and elements may have used any of our builds. Put on one zero, their energies agreed within 0.13 meV per atom in nine of ten, but about one magnetic run in fifty ended in another state."}, "notes": ["A learned potential took the relaxation's first steps, and DFT finished it. No distortion of lower symmetry was looked for, except any that an order of spins or orbitals brings, so the crystal may be unstable against one.", "The hull is built from a list of measured and predicted phases of these elements, in the same method. Most of those were relaxed by a learned potential and then loosely by DFT, which in a few left the potential's cell as it was.", "In our tests the cohesive energies of 22 transition metals missed by 0.4 eV per atom on average, and a compound carries its elements' errors in proportion.", "The states at the Fermi level are averaged over about 0.1 eV.", "The formation energy is relative to bcc V, ferromagnetic bcc Fe and hcp Zn.", "Our list of phases has no other structure of this formula, so none was compared.", "r²SCAN puts the magnetic metals Cr, Fe and Co too low in energy beside many of their compounds, so one that has been made can seem unstable, most of all where that element is among its competing phases. In our tests, the formation energies of CoSb, Co₂P, Zr₂Co, HfCo₂, FeGe, FeSi and Cr₃Si lay about 0.1 to 0.2 eV per atom above measured ones, but those of Pt's alloys with Cr or Fe (CrPt₃, FePt, FePt₃ and Fe₃Pt) lay about as far below.", "r²SCAN can give a metal moments that are too large, or that the real one lacks, and can choose the wrong order."], "values": {"formation_energy_eV_per_atom": 0.034, "energy_above_hull_meV_per_atom": 146, "cohesive_energy_eV_per_atom": 3.83, "band_gap_eV": 0.0, "states_at_fermi_level_per_eV_per_atom": 1.25, "unenhanced_sommerfeld_coefficient_mJ_per_K2_per_mol_of_atoms": 2.94, "density_g_per_cm3": 7.47, "volume_Å3_per_atom": 12.67, "magnetic_order": "ferrimagnetic", "kind_of_order_is_decided_in_this_method": true, "net_moment_μB_per_formula_unit": 3.56, "dimensions_of_bonding": 3, "is_polar": false, "nearest_neighbours_Å": {"Fe–Zn": 2.54, "V–Fe": 2.54}, "neighbours": {"V": "8 Fe at 2.54 Å and 6 Zn at 2.94 Å", "Fe": "4 V at 2.54 Å, 4 Zn at 2.54 Å and 6 Fe at 2.94 Å", "Zn": "8 Fe at 2.54 Å and 6 V at 2.94 Å"}, "lowest_mixture_of_other_formulas": [{"formula": "VFe3", "space_group": "Immm", "share_of_atoms": 0.667, "formation_energy_eV_per_atom": -0.115, "structure_is_from": "our own calculations"}, {"formula": "VZn3", "space_group": "Pm-3m", "share_of_atoms": 0.333, "formation_energy_eV_per_atom": -0.106, "structure_is_from": "the Materials Project"}], "energy_above_that_mixture_meV_per_atom": 146}, "structure": {"cell": {"a": 5.875}, "sites": [["V", "4a", 0, 0, 0], ["Fe", "8c", 0.25, 0.25, 0.25], ["Zn", "4b", 0.5, 0.5, 0.5]], "relaxed_in": "r²SCAN", "before_relaxation": {"source": "a calculated one from the Alexandria database", "space_group": "Fm-3m", "cell": {"a": 5.725}, "sites": [["V", "4a", 0, 0, 0], ["Fe", "8c", 0.25, 0.25, 0.25], ["Zn", "4b", 0.5, 0.5, 0.5]]}}, "notes_on_the_results": {"notes": ["The relaxed crystal is itself among the listed phases, one built by analogy with a form of VCo₂Zn."]}, "run_times": {"relaxation_and_ground_state": ["The learned potential PET-OMat, first guess at the structure, which DFT may not use (4 atoms): 9 s on 4 vCPUs (AMD EPYC).", "r²SCAN single point (4 atoms, 6×6×6 k-mesh, spin-polarised): 4 s on 4 vCPUs (Intel Xeon).", "r²SCAN relaxation (4 atoms, 9×9×9 k-mesh, spin-polarised, 6 steps): 11 s on 4 vCPUs (Intel Xeon).", "r²SCAN relaxation, 2 runs (spin-polarised): 14 s (8 atoms, 392 k-points, 8 steps) and 15 s (4 atoms, 16×16×16 k-mesh, 5 steps) on 16 vCPUs (Intel Xeon).", "r²SCAN single point, 10 runs: from 5 s (4 atoms, 9×9×9 k-mesh, light settings) to 17 s (8 atoms, 864 k-points, spin-polarised) on 4 vCPUs (Intel Xeon), summing to 1.7 min.", "r²SCAN single point with band energies (4 atoms, 16×16×16 k-mesh, bands at 145 k-points, spin-polarised): 17 s on 4 vCPUs (Intel Xeon).", "Together these used 17 vCPU-minutes."]}}